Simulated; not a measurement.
{"material": "amorphous La₅₁Al₃₄Zr₁₅ oxide", "nominal_atomic_percent": {"Al": 13.2, "La": 19.81, "O": 61.17, "Zr": 5.83}, "how_its_cells_were_made": "The learned potential PET-MAD-S 1.6 cooled 6 melts of about 101 atoms (starting temperature 3500 to 4100 K) at 76 to 89 K/ps, with its pressure corrected to DFT's, to 45% of their starting temperature, and then to 300 K in a few ps. VASP, in r²SCAN+rVV10 without spin, then relaxed each glass's atoms and volume at 0 K. Springs kept the hot anions from pairing. So fast a quench leaves more disorder than a real glass has, and the composition may really crystallise or unmix.", "cells": 6, "density": {"method": "The volume that VASP's r²SCAN+rVV10 gave after the learned potential's quench.", "known_error": "It was 4% from the measured density (root mean square) in 45 oxide glasses and dense films.", "g_per_cm3": 5.34}, "thermal_conductivity": {"method": "Calculated by the harmonic theory of Allen and Feldman, in r²SCAN+rVV10 without spin, by our plane-wave PAW DFT code. That relaxed each cell's atoms again at its volume, to 0.003 eV/Å, and found its force constants by perturbation theory, at 500 eV and Γ. They were interpolated to 4×4×4 wavevectors, with the long-ranged forces of the Born charges. A mode's diffusivity sums its couplings to the others by the heat flux, and we gave that sum's delta function a Gaussian's standard deviation of 0.98 to 1.1 meV, which is four spacings of the lower half of the modes. The modes have Bose–Einstein statistics, and the structure is frozen at every temperature. Anharmonicity, the long free paths of sound waves, any electrons' heat and a film's interfaces are left out.", "known_error": "It usually reads low, and it failed its check on films. For about 55 bulk oxide glasses at room temperature, it gave a median 0.8 of the measured value, and 0.65 to 1.1 for eight in ten. About a quarter of those were measured as diffusivities, which we multiplied by our own heat capacities. For 19 oxide and nitride films the median was 0.8 too, but that range was 0.5 to 1.6, and it predicted the changes between one laboratory's films no better than assuming none. In–Zn and In–Ga–Zn oxides read 0.45 to 0.75, and no oxide of Hf or Zr could be checked. Other temperatures are nearly unchecked, and the cold values can be much lower still, as Si₃N₄'s was at 100 K.", "numerical_tests": "In tests on three to fourteen oxide cells each, other k-points, a higher cutoff or HSE06 moved the value at 300 K by under 2%. Twice the atoms moved Al₂O₃'s by 2%, and SiO₂'s by −1 ± 8%. VASP's force constants, with our own sum, agreed within 3% in two cells.", "cautions": ["Some of these results are doubtful; see the notes after them."], "at_300_k_w_per_m_k": 0.79, "its_standard_error_over_the_cells": 0.007, "by_cell_at_300_k_w_per_m_k": {"1": 0.795, "2": 0.82, "3": 0.792, "4": 0.769, "5": 0.783, "6": 0.782}, "thermal_diffusivity_at_300_k_mm2_per_s": 0.357, "by_temperature_w_per_m_k": {"100 K": 0.408, "150 K": 0.559, "200 K": 0.665, "250 K": 0.739, "300 K": 0.79, "400 K": 0.853, "500 K": 0.887, "600 K": 0.908}, "notes_on_the_results": {"cautions": ["In cell 1, some interpolated modes away from Γ are imaginary, and are left out."]}}, "minimum_thermal_conductivity": {"method": "Cahill and Pohl's formula, for comparison, with the speeds of sound from Voigt's averages of VASP's r²SCAN+rVV10 elastic constants. For those a learned potential proposed how the ions follow a strain.", "known_error": "For about 75 oxides and nitrides, the value at 300 K was a median 1.0 times the measured one, and 0.7 to 1.6 for eight in ten. Such cells' Young's moduli average about a fifth under the measured ones, so the speeds are probably a tenth low.", "longitudinal_and_transverse_speeds_km_per_s": [5.22, 2.65], "at_300_k_w_per_m_k": 0.89, "at_high_temperature_w_per_m_k": 0.99}, "thermodynamics": {"method": "Our harmonic sums over the same r²SCAN+rVV10 modes of our DFT code, at constant volume.", "known_error": "They weren't checked against measurements. They leave out anharmonicity, expansion, the glass transition and the configurational entropy.", "heat_capacity_j_per_g_k": {"100 K": 0.184, "150 K": 0.27, "200 K": 0.333, "250 K": 0.38, "300 K": 0.415, "400 K": 0.459, "500 K": 0.484, "600 K": 0.5}, "vibrational_entropy_at_300_k_j_per_k_and_mole_of_atoms": 21.3, "zero_point_energy_mev_per_atom": 65.7}, "vibrations": {"method": "Our sums over the same harmonic r²SCAN+rVV10 modes and Allen–Feldman diffusivities of our DFT code, with the cells pooled. A participation ratio is 1 where all atoms share a mode's energy equally.", "known_error": "They weren't checked against measurements. In four cells of various glasses, VASP's wavenumbers agreed within about 5 cm⁻¹ (root mean square). So small a cell describes the lowest band poorly, and overstates a localised mode's participation ratio.", "columns": ["per cent of the modes", "their mean diffusivity in mm²/s", "per cent of the conductivity at 300 K", "their mean participation ratio at Γ", "per cent of the infrared intensity at Γ, by the Born charges of every cell"], "by_wavenumber_per_cm": {"0 to 50": [2.2, 0.796, 6.5, 0.17, 0.3], "50 to 100": [9.0, 0.495, 16.1, 0.21, 1.8], "100 to 150": [10.2, 0.408, 14.7, 0.28, 4.3], "150 to 200": [9.2, 0.34, 10.8, 0.41, 7.2], "200 to 250": [8.9, 0.297, 8.8, 0.43, 9.0], "250 to 300": [8.5, 0.304, 8.2, 0.41, 10.6], "300 to 350": [8.3, 0.331, 8.2, 0.39, 11.2], "350 to 400": [7.3, 0.364, 7.4, 0.39, 9.5], "400 to 450": [6.4, 0.359, 6.0, 0.37, 7.6], "450 to 500": [5.4, 0.357, 4.6, 0.34, 5.8], "500 to 550": [4.4, 0.327, 3.2, 0.31, 5.1], "550 to 600": [3.2, 0.255, 1.7, 0.25, 3.6], "600 to 650": [3.1, 0.196, 1.1, 0.19, 4.1], "650 to 700": [3.2, 0.143, 0.7, 0.15, 4.1], "700 to 750": [3.5, 0.162, 0.8, 0.16, 5.9], "750 to 800": [3.4, 0.167, 0.7, 0.13, 4.5], "800 to 850": [2.4, 0.158, 0.4, 0.1, 3.4], "850 to 900": [1.0, 0.109, 0.1, 0.05, 1.5], "900 to 950": [0.3, 0.034, 0.0, 0.02, 0.3], "950 to 1000": [0.2, 0.018, 0.0, 0.02, 0.3]}}, "dielectric_response": {"method": "Perturbation theory in r²SCAN+rVV10 by our DFT code, on a shifted 2×2×2 mesh, with the ions' part from the harmonic modes at Γ. One soft mode can dominate that part in a cell, so these are medians over every cell.", "known_error": "These weren't themselves checked against measurements. In 356 oxide cells both constants were a median 2% above those of a method in VASP, whose static constant erred by about 25% against measured oxides. That one was 1.6 to 1.8 times too high for five of nine films with much La or Zr, and only 0.4 to 0.6 of the four highest measured constants, those of Nb₂O₅, SrTa₂O₆, LaLuO₃ and a bismuth borate.", "electronic_dielectric_constant": 3.87, "static_dielectric_constant": 21.8, "mean_born_charges_e": {"Al": 2.72, "La": 4.08, "O": -2.37, "Zr": 4.79}}, "run_times": ["r²SCAN+rVV10 relaxation, perturbation theory with a field and Allen–Feldman sums in our DFT code, 6 runs (98 to 103 atoms): 500 to 642 s each on 16 vCPUs (AMD EPYC)."]}